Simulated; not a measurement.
{"formula": "SrIrIn", "space_group": "Pnma", "property": "electric field gradients and quadrupole couplings", "method": {"name": "r²SCAN", "program": "dft", "known_error": "These runs use's own PAW data, which differ from the ground state's."}, "notes": ["The gradients are for atoms at rest. Vzz is the tensor's principal value of largest size. A coupling is the size of eQVzz/h, for the isotope's tabulated quadrupole moment Q (Stone, IAEA, INDC(NDS)-0833, 2021).", "Spin–orbit coupling is left out, which can move the gradients at and beside Ir and In. In our tests it moved some heavy elements' by next to nothing, and Bi's in Bi₂Se₃ by over half."], "caution": "Some of these results are doubtful; see the notes after them.", "values": {"sites": {"Sr": {"Vzz_1e21_V_per_m2": 3.64, "asymmetry": 0.56, "isotope": "87Sr", "quadrupole_coupling_size_MHz": 26.8, "highest_NQR_line_MHz": 4.36}, "Ir": {"Vzz_1e21_V_per_m2": 10.8, "asymmetry": 0.92, "Vzz_axis": "at 85° to its shortest bond (to In)", "isotope": "191Ir", "quadrupole_coupling_size_MHz": 214, "highest_NQR_line_MHz": 121}, "In": {"Vzz_1e21_V_per_m2": -4.67, "asymmetry": 0.65, "isotope": "115In", "quadrupole_coupling_size_MHz": 87.1, "highest_NQR_line_MHz": 14.0}}}, "structure": {"cell": {"a": 7.629, "b": 4.506, "c": 8.307}, "sites": [["Sr", "4c", 0.0211, 0.25, 0.1783], ["Ir", "4c", 0.2895, 0.25, 0.8844], ["In", "4c", 0.1518, 0.25, 0.5714]], "relaxed_in": "r²SCAN", "starting_structure": "a calculated one from the Alexandria database"}, "ground_state": {"method": "r²SCAN", "program": "dft", "energy_above_hull_meV_per_atom": 51, "magnetic_order": "none"}, "notes_on_the_results": {"notes": ["By Löwdin's projections in the DFT code, Ir's d orbitals hold 8.32 electrons, and dxy + dx²−y² − (dxz + dyz)/2 − dz² is −0.07, with z along the axis of Vzz. These counts move charge from anions to cations, so they compare only between sites with like neighbours, and to about 0.03 electron. A positive imbalance makes Vzz more positive, but uneven p orbitals, which aren't counted, often outweigh it.", "The gradient at Ir is less sure than the known error says.", "At Sr and In, a coarser mesh of k-points may change the gradient by up to a quarter, or by 0.04 × 10²¹ V/m² where it is small.", "Where the asymmetry is near 1, Vzz's sign and axis say little.", "The remaining notes are on the crystal's structure and ground state.", "Another structure of this formula, one built by analogy with a form of SrHgIn, in space group C2/m, lies 38 meV per atom below the crystal."]}, "run_times": {"this_property": ["r²SCAN single point with electric field gradients (12 atoms, 660 k-points): 97 s on 4 vCPUs (Intel Xeon).", "r²SCAN single point with electric field gradients on a coarser k-mesh as a check (12 atoms, 320 k-points): 75 s on 4 vCPUs (Intel Xeon).", "r²SCAN single point (12 atoms, 320 k-points): 22 s on 16 vCPUs (Intel Xeon).", "Together these used 17 vCPU-minutes."]}}